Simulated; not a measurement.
{"formula": "KSb4F13", "space_group": "I-4", "property": "relaxed structure and formation energy", "method": {"name": "r²SCAN", "program": "our DFT code", "known_error": "On oxides and halides in our tests, it missed measured formation enthalpies by 0.07 eV per atom and volumes by 1% on average. Its competing phases and elements may have used one too. Put on one zero, their energies agreed within 0.13 meV per atom in nine of ten, but about one magnetic run in fifty ended in another state."}, "notes": ["A learned potential took the relaxation's first steps, and DFT finished it. No distortion of lower symmetry was looked for, except any that an order of spins or orbitals brings, so the crystal may be unstable against one.", "The values with spin–orbit coupling rest on a further run, with no atom moved. All the others leave it out. In our tests on six compounds, our DFT code and VASP differed by 0.01 eV per atom on average in the coupling's effect on the formation energy.", "The hull is built from a list of measured and predicted phases of these elements, in the same method. Most of those were relaxed by a learned potential and then loosely by DFT, which in a few left the potential's cell as it was.", "A label such as F1 counts that element's sites, in the structure's order.", "The formation energy is relative to bcc K, rhombohedral Sb and F₂ molecules.", "The gap of a halide in r²SCAN is typically 25 to 35% too narrow, by our tests."], "structure": {"cell": {"a": 9.551, "c": 6.371}, "sites": [["K", "2a", 0, 0, 0], ["Sb", "8g", 0.0241, 0.2979, 0.497], ["F", "2c", 0, 0.5, 0.25], ["F", "8g", 0.0709, 0.8501, 0.6633], ["F", "8g", 0.0846, 0.3675, 0.9032], ["F", "8g", 0.0959, 0.7701, 0.2713]], "relaxed_in": "r²SCAN", "before_relaxation": {"source": "a calculated one from the Materials Project", "space_group": "I-4", "cell": {"a": 9.423, "c": 6.338}, "sites": [["K", "2a", 0, 0, 0], ["Sb", "8g", 0.0248, 0.2982, 0.4979], ["F", "2c", 0, 0.5, 0.25], ["F", "8g", 0.0749, 0.8519, 0.6622], ["F", "8g", 0.0819, 0.3649, 0.9017], ["F", "8g", 0.0997, 0.7691, 0.2717]]}}, "values": {"formation_energy_eV_per_atom": -2.587, "energy_above_hull_meV_per_atom": 0, "cohesive_energy_eV_per_atom": 3.83, "band_gap_eV": 5.29, "gap_is_direct": false, "least_direct_gap_eV": 5.48, "density_g_per_cm3": 4.42, "volume_Å3_per_atom": 16.14, "magnetic_order": "none", "formation_energy_with_spin_orbit_eV_per_atom": -2.576, "band_gap_with_spin_orbit_eV": 5.24, "least_direct_gap_with_spin_orbit_eV": 5.42, "dimensions_of_bonding": 3, "is_polar": false, "nearest_neighbours_Å": {"Sb–F": 1.95, "K–F": 2.67}, "neighbours": {"K": "8 F (4 at 2.67 and 4 at 2.94 Å)", "Sb": "6 F (3 at 1.95 to 1.99 and 3 at 2.50 to 2.73 Å) [SbF₃ trigonal pyramid; 2 more F at 3.00 to 3.08 Å]", "F1": "4 Sb at 2.50 Å", "F2": "2 Sb at 1.99 and 2.68 Å and 1 K at 2.67 Å", "F3": "2 Sb at 1.98 and 2.73 Å (127° apart)", "F4": "1 Sb at 1.95 Å and 1 K at 2.94 Å"}, "shortest_distances_of_other_pairs_Å": {"Sb–Sb": 3.89}, "lowest_mixture_of_other_formulas": [{"formula": "KSb2F7", "space_group": "P2_1/c", "share_of_atoms": 0.556, "formation_energy_eV_per_atom": -2.652, "structure_is_from": "the Materials Project"}, {"formula": "SbF3", "space_group": "Ama2", "share_of_atoms": 0.444, "formation_energy_eV_per_atom": -2.482, "structure_is_from": "the Materials Project"}], "energy_above_that_mixture_meV_per_atom": -11}, "measured": ["Measured: density 4.32 g/cm³ (measured density).", "Measured on KSb4F13 (I4/m): volume 16.42 Å³/atom (diffraction)."], "notes_on_the_results": {"notes": ["Through its 6 F, Sb shares corners with 7 Sb (Sb–F–Sb 102 to 127°). That count leaves out K.", "Learned potentials relaxed some other structures of this formula and put them higher, and DFT didn't calculate them. The nearest is in space group I4/m, and is estimated to lie about 65 meV per atom higher.", "The relaxed crystal is itself among the listed phases, one from the Materials Project, and the Materials Project or the COD lists a sample in its space group.", "No moments survive from a start with parallel spins.", "The band gap is indirect, from Γ to a point near k = (0, 0, 0.59). The least direct gap lies at a point near k = (0, 0, 0.46). Here k is in the reciprocal axes of the conventional cell."]}, "run_times": {"relaxation_and_ground_state": ["Our DFT code, r²SCAN single point, 2 runs (18 atoms): 8 s (3×3×3 k-mesh) and 20 s (32 k-points, spin-polarised) on 4 vCPUs (AMD EPYC).", "Our DFT code, r²SCAN relaxation (18 atoms, 32 k-points, 8 steps): 30 s on 4 vCPUs (AMD EPYC).", "Our DFT code, r²SCAN relaxation (18 atoms, 160 k-points, 2 steps): 8 s on 16 vCPUs (AMD EPYC).", "Our DFT code, r²SCAN single point with band energies (18 atoms, 32 k-points, bands at 45 k-points): 10 s on 16 vCPUs (AMD EPYC).", "Our DFT code, r²SCAN single point with band energies (18 atoms, 32 k-points, bands at 15 k-points): 14 s on 4 vCPUs (AMD EPYC).", "Our DFT code, r²SCAN+SOC single point with band energies (18 atoms, 3×3×3 k-mesh, bands at 12 k-points): 16 s on 16 vCPUs (AMD EPYC).", "Together these used 14 vCPU-minutes."]}}